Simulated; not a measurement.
{"formula": "CuMn4S8", "space_group": "F-43m", "property": "relaxed structure and formation energy", "method": {"name": "r²SCAN", "program": "dft", "known_error": "On magnetic metals in our tests, it missed measured formation enthalpies by 0.08 eV per atom and volumes by 2% on average. Its competing phases and elements may have used any of our builds. Put on one zero, their energies agreed within 0.13 meV per atom in nine of ten, but about one magnetic run in fifty ended in another state."}, "notes": ["A learned potential took the relaxation's first steps, and DFT finished it. No distortion of lower symmetry was looked for, except any that an order of spins or orbitals brings, so the crystal may be unstable against one.", "The hull is built from a list of measured and predicted phases of these elements, in the same method. Most of those were relaxed by a learned potential and then loosely by DFT, which in a few left the potential's cell as it was.", "In our tests the cohesive energies of 22 transition metals missed by 0.4 eV per atom on average, and a compound carries its elements' errors in proportion.", "The states at the Fermi level are averaged over about 0.1 eV.", "A label such as S1 counts that element's sites, in the structure's order.", "The formation energy is relative to fcc Cu, antiferromagnetic δ-Mn (lower in r²SCAN than its usual form) and orthorhombic S₈.", "Our list of phases has no other structure of this formula, so none was compared.", "Without a U, r²SCAN can turn an insulating sulfide or selenide with moments into a metal, as r²SCAN did GaV₄S₈ in our tests, though most such metals had no gap in HSE06 either.", "r²SCAN can give a metal moments that are too large, or that the real one lacks, and can choose the wrong order."], "values": {"formation_energy_eV_per_atom": -0.779, "energy_above_hull_meV_per_atom": 6, "cohesive_energy_eV_per_atom": 3.89, "band_gap_eV": 0.0, "states_at_fermi_level_per_eV_per_atom": 0.32, "unenhanced_sommerfeld_coefficient_mJ_per_K2_per_mol_of_atoms": 0.74, "density_g_per_cm3": 3.85, "volume_Å3_per_atom": 17.89, "magnetic_order": "ferromagnetic", "kind_of_order_is_decided_in_this_method": true, "net_moment_μB_per_formula_unit": 12.99, "dimensions_of_bonding": 3, "is_polar": false, "nearest_neighbours_Å": {"Cu–S": 2.25, "Mn–S": 2.35}, "neighbours": {"Cu": "4 S at 2.25 Å [CuS₄ tetrahedron]", "Mn": "6 S (3 at 2.35 and 3 at 2.40 Å) [MnS₆ octahedron, angles 85 to 93°]", "S1": "1 Cu at 2.25 Å and 3 Mn at 2.40 Å", "S2": "3 Mn at 2.35 Å"}, "shortest_distances_of_other_pairs_Å": {"Mn–Mn": 3.36}, "lowest_mixture_of_other_formulas": [{"formula": "CuMn2S4", "space_group": "Fd-3m", "share_of_atoms": 0.538, "formation_energy_eV_per_atom": -0.788, "structure_is_by_analogy": true}, {"formula": "MnS2", "space_group": "P-3m1", "share_of_atoms": 0.462, "formation_energy_eV_per_atom": -0.782, "structure_is_by_analogy": true}], "energy_above_that_mixture_meV_per_atom": 6}, "structure": {"cell": {"a": 9.762}, "sites": [["Cu", "4a", 0, 0, 0], ["Mn", "16e", 0.3784, 0.3784, 0.3784], ["S", "16e", 0.1329, 0.1329, 0.1329], ["S", "16e", 0.619, 0.619, 0.619]], "relaxed_in": "r²SCAN", "before_relaxation": {"source": "a calculated one from the Alexandria database", "space_group": "F-43m", "cell": {"a": 9.251}, "sites": [["Cu", "4a", 0, 0, 0], ["Mn", "16e", 0.3951, 0.3951, 0.3951], ["S", "16e", 0.1383, 0.1383, 0.1383], ["S", "16e", 0.6297, 0.6297, 0.6297]]}}, "notes_on_the_results": {"notes": ["Through its 4 S, Cu shares corners with 12 Mn. Through its 6 S, Mn shares edges with 6 Mn, and corners with 3 Cu."]}, "run_times": {"relaxation_and_ground_state": ["The learned potential PET-OMat, first guess at the structure, which DFT may not use (13 atoms): 11 s on 4 vCPUs (AMD EPYC).", "r²SCAN single point, 6 runs (13 atoms, spin-polarised): from 14 s (4×4×4 k-mesh) to 28 s (7×7×7 k-mesh) on 4 vCPUs (AMD EPYC), summing to 2.1 min.", "r²SCAN single point, 11 runs (spin-polarised): from 11 s (13 atoms, 8×8×8 k-mesh) to 48 s (26 atoms, 256 k-points) on 16 vCPUs (AMD EPYC), summing to 4.3 min.", "r²SCAN relaxation, 4 runs (spin-polarised): from 20 s (13 atoms, 6×6×6 k-mesh, 7 steps) to 60 s (26 atoms, 96 k-points, 8 steps) on 16 vCPUs (AMD EPYC), summing to 2.6 min.", "r²SCAN single point with band energies, 2 runs (13 atoms, 8×8×8 k-mesh, spin-polarised): 14 s (bands at 2 k-points) and 20 s (bands at 45 k-points) on 16 vCPUs (AMD EPYC).", "Together these used 2.1 vCPU-hours."]}}